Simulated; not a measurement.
{"formula": "NpHI6", "space_group": "C2/m", "property": "magnetic ground state among collinear orders", "method": {"name": "r²SCAN+rVV10", "program": "dft", "known_error": "On compounds of Ce, Yb and the actinides in our tests, it told rightly whether a magnet has a net moment or is an antiferromagnet in 29 of 41, and gave moments to 30 of 43 that have no magnetic order."}, "notes": ["The moments are spins alone, and a site's is that within a sphere whose radius is about 0.4 of its atom's shortest bond.", "A label such as I2 counts that element's sites, in the structure's order.", "The values with spin–orbit coupling rest on a further run, with no atom moved and the spins started along c. All the others leave it out. A small change in an actinide's spin doesn't show that the coupling matters little.", "A partly filled 5f shell has several states in r²SCAN, and a calculation can end in one that is up to 0.1 eV per atom above the lowest, with another gap and another ranking of the magnetic orders.", "The moments on neptunium are the spins alone, without the orbital moment, which opposes the spin and is usually as large or larger. The real moments on neptunium, and their order, may be quite different, or they may vanish.", "The fillings of the 5f orbitals in these states weren't compared, so some of the difference between them may not be a coupling of the spins.", "r²SCAN puts the filled 5f levels of neptunium too high and the empty ones too low, so the real gap may be much wider than r²SCAN's, as it was by 1.5 to 2 eV in our tests of three dioxides."], "caution": "Some of these results are doubtful; see the notes after them.", "structure": {"cell": {"a": 7.414, "b": 12.53, "c": 7.384, "beta": 114.49}, "sites": [["Np", "2a", 0, 0, 0], ["H", "2c", 0, 0, 0.5], ["I", "4i", 0.2338, 0, 0.7438], ["I", "8j", 0.2539, 0.1633, 0.2517]], "relaxed_in": "r²SCAN+rVV10", "starting_structure": "a calculated one from the Alexandria database"}, "values": {"magnetic_order": "antiferromagnetic", "kind_of_order_is_decided_in_this_method": true, "net_moment_μB_per_formula_unit": 0.0, "site_moments_μB": {"Np": [2.8, -2.8], "I2": [0.14, -0.14]}, "with_spin_orbit": {"sizes_of_spin_moments_μB": {"Np": 2.57}}, "without_it_on_the_same_k_points": {"sizes_of_spin_moments_μB": {"Np": 2.8}}, "list_of_orders": [{"order": "the ground state's order (spins opposed in half of the Np–Np pairs at 7.26 Å and none at 7.34 Å)", "energy_meV_per_magnetic_atom": -82}, {"order": "spins opposed in none of the Np–Np pairs at 7.26 Å and all at 7.34 Å", "energy_meV_per_magnetic_atom": -5.6}, {"order": "spins opposed in all of the Np–Np pairs at 7.26 Å and all at 7.34 Å", "energy_meV_per_magnetic_atom": -4.6}, {"order": "spins opposed in all of the Np–Np pairs at 7.26 Å and none at 7.34 Å", "energy_meV_per_magnetic_atom": -3.2}, {"order": "parallel spins", "energy_meV_per_magnetic_atom": 0}]}, "ground_state": {"method": "r²SCAN+rVV10", "program": "dft", "energy_above_hull_meV_per_atom": 90}, "notes_on_the_results": {"notes": ["By their coarse meshes of k-points, the list's energies can be several meV off.", "Spins are opposed in half of the Np–Np pairs at 7.28 Å and in none at 7.38 Å. The spins form alternating (110) layers, 5.9 Å apart. With its spins parallel, the net moment is 2.00 μB per formula unit, which counts the spin outside the spheres too.", "This is the lowest state found from 11 collinear starts. The list's distances and energies, per Np, are from rougher runs with fewer k-points, on the structure relaxed from parallel spins. With the two compared states relaxed and with the full k-points, this state lies 76 meV per Np below parallel spins. The list leaves out further states, from +3.6 up. In the list, the states at −5.6, −4.6 and 0 are metals."]}}